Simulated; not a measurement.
{"formula": "Sc6Si2AsSe3", "space_group": "C2/m", "property": "Bader charges", "method": {"name": "r²SCAN, with Bader's analysis of the density", "program": "our DFT code", "known_error": "In our tests on over 100 crystals, our DFT code's and VASP's mean charges of an element differed by 0.01 e in the median, and by about 0.3 e at most, in perchlorates, where our DFT code's match a calculation with all the electrons."}, "notes": ["A Bader charge is not an oxidation state: in a salt it's usually smaller, and in an alloy it also counts how the atoms share the space.", "Our own script averages the atoms' charges, and gives any maximum of the density on a bond between two like atoms of a non-metal or metalloid to those atoms.", "Electrons between the atoms, as in an electride, count as an atom's unless the density has a maximum there."], "values": {"mean_charges_e": {"Sc": 1.63, "Si": -1.89, "As": -1.76, "Se": -1.41}, "mean_basin_volumes_Å3": {"Sc": 11.4, "Si": 30.0, "As": 29.8, "Se": 29.8}}, "structure": {"cell": {"a": 16.95, "b": 3.859, "c": 7.794, "beta": 103.98}, "sites": [["Sc", "4i", 0.1649, 0, 0.0955], ["Sc", "4i", 0.1695, 0, 0.576], ["Sc", "4i", 0.4943, 0, 0.7549], ["Si", "4i", 0.3329, 0, 0.6656], ["As", "2a", 0, 0, 0], ["Se", "2c", 0, 0, 0.5], ["Se", "4i", 0.3347, 0, 0.1652]], "relaxed_in": "r²SCAN", "starting_structure": "a calculated one from the Alexandria database"}, "ground_state": {"method": "r²SCAN", "program": "our DFT code", "energy_above_hull_meV_per_atom": 20, "magnetic_order": "none"}, "run_times": {"this_property": ["Our DFT code, r²SCAN single point with Bader charges (12 atoms, 405 k-points): 16 s on 16 vCPUs (AMD EPYC)."]}}